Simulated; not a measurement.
{"formula": "Sr2MnHfO6", "space_group": "Fm-3m", "property": "magnetic ground state among collinear orders", "method": {"name": "r²SCAN+U (U = 1.7 eV on Mn)", "program": "dft", "known_error": "On oxides and halides with a U in our tests, it told rightly whether a magnet has a net moment or is an antiferromagnet in 158 of 184, missed measured ordered moments by 0.3 μB on average, and gave an order to 10 of 11 that really have none. Its competing phases and elements may have used any of our builds. Put on one zero, their energies agreed within 0.13 meV per atom in nine of ten, but about one magnetic run in fifty ended in another state."}, "notes": ["The moments are spins alone, and a site's is that within a sphere whose radius is about 0.4 of its atom's shortest bond.", "The values with spin–orbit coupling rest on a further run, with no atom moved and the spins started along c. All the others leave it out.", "In our tests on oxides, the gap in r²SCAN with a U missed measured ones by 0.5 eV on average, and was about as often too wide as too narrow."], "caution": "Some of these results are doubtful; see the notes after them.", "values": {"magnetic_order": "antiferromagnetic", "kind_of_order_is_decided_in_this_method": true, "net_moment_μB_per_formula_unit": 0.0, "site_moments_μB": {"Mn": [2.56, -2.56]}, "with_spin_orbit": {"sizes_of_spin_moments_μB": {"Mn": 2.56}}, "without_it_on_the_same_k_points": {"sizes_of_spin_moments_μB": {"Mn": 2.56}}, "list_of_orders": [{"order": "the ground state's order (spins opposed in 2/3 of the Mn–Mn pairs at 5.58 Å)", "energy_meV_per_magnetic_atom": -14.5}, {"order": "spins opposed in half of the Mn–Mn pairs at 5.58 Å", "energy_meV_per_magnetic_atom": -14.4}, {"order": "parallel spins", "energy_meV_per_magnetic_atom": 0}, {"order": "no moments", "energy_meV_per_magnetic_atom": 3200}]}, "structure": {"cell": {"a": 7.893}, "sites": [["Sr", "8c", 0.25, 0.25, 0.25], ["Mn", "4a", 0, 0, 0], ["Hf", "4b", 0.5, 0.5, 0.5], ["O", "24e", 0.2402, 0, 0]], "relaxed_in": "r²SCAN+U (U = 1.7 eV on Mn)", "starting_structure": "a guess, made by putting other elements into a known structure and scaling its cell"}, "ground_state": {"method": "r²SCAN+U", "program": "dft", "energy_above_hull_meV_per_atom": 0}, "notes_on_the_results": {"notes": ["By their coarse meshes of k-points, the list's energies can be several meV off.", "Spins are opposed in 2/3 of the Mn–Mn pairs at 5.58 Å and in none at 7.89 Å. The spins form alternating (100) layers, 3.9 Å apart.", "This is the lowest state found from four collinear starts. The list's distances and energies, per Mn, are from rougher runs with fewer k-points, on the structure relaxed from parallel spins. With the full k-points, and relaxed only where that promised a gain, this state lies 14.2 meV per Mn below parallel spins. Relaxing this order promised next to no gain, so its structure is the one to which the parallel start relaxed. In rougher runs, whose k-points may differ, another magnetic order lies only 0.1 meV per Mn above the one that is given, and has a gap in r²SCAN+U that is about 0.4 eV wider. In the list, the state at +3200 is a metal."]}}